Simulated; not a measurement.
{"formula": "Ru5GaAl6", "space_group": "Immm", "property": "Mössbauer parameters", "of": {"nucleus": "99Ru"}, "method": {"name": "r²SCAN", "program": "dft", "known_error": "In our tests its isomer shifts missed 11 measured ones by 0.06 mm/s on average, of a range of 1.9."}, "notes": ["The parameters are for atoms at rest. Velocities are for the γ ray of 89.4 keV. The coupling is eQVzz, for the excited level's tabulated quadrupole moment Q of +231 mb (Stone, IAEA, INDC(NDS)-0833, 2021). A site's number counts its element's sites in the structure's order.", "The isomer shift is against Ru metal, from the density at the nucleus by a straight line that is fitted to the measured shifts of 11 sites. Four of those are complex ions, which we calculated in salts of our own choice. We haven't compared this nucleus's calculated couplings with measured ones."], "structure": {"cell": {"a": 4.217, "b": 6.19, "c": 12.399}, "sites": [["Ru", "2a", 0, 0, 0], ["Ru", "4i", 0, 0, 0.3536], ["Ru", "4j", 0.5, 0, 0.1716], ["Ga", "2d", 0.5, 0, 0.5], ["Al", "4h", 0, 0.2844, 0.5], ["Al", "8l", 0, 0.2323, 0.1748]], "relaxed_in": "r²SCAN", "starting_structure": "a calculated one from the Alexandria database"}, "values": {"sites": {"Ru1": {"isomer_shift_mm_per_s": -0.32, "quadrupole_coupling_mm_per_s": 0.89, "Vzz_1e21_V_per_m2": 11.5, "asymmetry": 0.07, "Vzz_axis": "along b"}, "Ru2": {"isomer_shift_mm_per_s": -0.54, "quadrupole_coupling_mm_per_s": 0.28, "Vzz_1e21_V_per_m2": 3.63, "asymmetry": 0.01, "Vzz_axis": "along c"}, "Ru3": {"isomer_shift_mm_per_s": -0.45, "quadrupole_coupling_mm_per_s": 0.18, "Vzz_1e21_V_per_m2": 2.32, "asymmetry": 0.43, "Vzz_axis": "along b"}}, "mean_isomer_shift_mm_per_s": -0.46}, "ground_state": {"method": "r²SCAN", "program": "dft", "energy_above_hull_meV_per_atom": 8, "magnetic_order": "none"}, "notes_on_the_results": {"notes": ["By Löwdin's projections, Ru1's d orbitals hold 7.73 electrons, and dxy + dx²−y² − (dxz + dyz)/2 − dz² is −0.17, with z along the axis of Vzz; Ru2's d orbitals hold 7.65 electrons, and dxy + dx²−y² − (dxz + dyz)/2 − dz² is 0.00, with z along the axis of Vzz; Ru3's d orbitals hold 7.70 electrons, and dxy + dx²−y² − (dxz + dyz)/2 − dz² is +0.02, with z along the axis of Vzz. These counts move charge from anions to cations, so they compare only between sites with like neighbours, and to about 0.03 electron. A positive imbalance makes Vzz more positive, but uneven p orbitals, which aren't counted, often outweigh it."]}, "run_times": {"this_property": ["r²SCAN single point with electric field gradients (12 atoms, 1,280 k-points): 14 s on 16 vCPUs (AMD EPYC).", "r²SCAN single point with electric field gradients (12 atoms, 540 k-points): 25 s on 4 vCPUs (AMD EPYC).", "r²SCAN single point (12 atoms, 540 k-points): 30 s on 4 vCPUs (AMD EPYC).", "Together these used 7.4 vCPU-minutes."]}}